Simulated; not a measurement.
{"formula": "Sr2SnO4", "space_group": "I4/mmm", "property": "dielectric response", "method": {"name": "r²SCAN perturbation theory, at 0 K", "program": "dft", "known_error": "In our tests against measurements, in r²SCAN, electronic permittivities of main-group and closed-shell compounds were typically 4% too high (65 crystals), and static ones from 20 to 40 were 16% off (20, mostly measured at room temperature)."}, "notes": ["The indices and the reflectance, at normal incidence, hold well below the gap and above the vibrations, and the polarisability is by Clausius and Mossotti's relation. A single permittivity is a mean over directions, and the single index and the reflectance follow from the mean electronic permittivity. The principal indices are listed lowest first, and the birefringence is their spread.", "Tensors have x along a and y in the plane of a and b, and a Born tensor is that of the atom at its site's listed position, with a row for each direction of the field. An element's sites are numbered in the structure's order.", "The listed frequencies are harmonic, at Γ and transverse, with each degenerate set given once. Stability away from Γ wasn't calculated.", "The values leave out spin–orbit coupling.", "The remaining notes are on the crystal's structure and ground state.", "The gap in r²SCAN is typically 20 to 30% too narrow, by our tests."], "values": {"static_permittivity": 22.6, "electronic_permittivity": 3.63, "ionic_permittivity": 19.0, "refractive_index": 1.91, "principal_refractive_indices": [1.899, 1.899, 1.921], "birefringence": 0.022, "reflectance_below_the_gap": 0.097, "electronic_polarisability_Å3_per_formula_unit": 11.6, "static_permittivity_tensor": [[28.1, 0, 0], [0, 28.1, 0], [0, 0, 11.5]], "electronic_permittivity_tensor": [[3.61, 0, 0], [0, 3.61, 0], [0, 0, 3.69]], "born_charges_e": [{"site": "Sr", "mean": 2.45, "tensor": [[2.34, 0, 0], [0, 2.34, 0], [0, 0, 2.68]]}, {"site": "Sn", "mean": 4.06, "tensor": [[4.24, 0, 0], [0, 4.24, 0], [0, 0, 3.7]]}, {"site": "O1", "mean": -2.26, "tensor": [[-1.86, 0, 0], [0, -3.2, 0], [0, 0, -1.72]]}, {"site": "O2", "mean": -2.22, "tensor": [[-1.92, 0, 0], [0, -1.92, 0], [0, 0, -2.81]]}], "infrared_active_frequencies_cm-1": [101, 182, 202, 258, 329, 555, 712], "permittivity_that_each_adds": [12.8, 1.31, 0.23, 2.95, 0.95, 0.37, 0.33], "other_optical_frequencies_cm-1": [91, 207, 236, 248, 583], "highest_polar_longitudinal_frequency_cm-1": 775}, "structure": {"cell": {"a": 4.057, "c": 12.623}, "sites": [["Sr", "4e", 0, 0, 0.3537], ["Sn", "2a", 0, 0, 0], ["O", "4c", 0, 0.5, 0], ["O", "4e", 0, 0, 0.1633]], "relaxed_in": "r²SCAN", "starting_structure": "a calculated one from the Materials Project"}, "ground_state": {"method": "r²SCAN", "program": "dft", "energy_above_hull_meV_per_atom": 6, "magnetic_order": "none"}, "notes_on_the_results": {"notes": ["Of the 19.0 that the ions add to the mean permittivity, 12.8 comes from the vibration at 101 cm⁻¹ (kinetic energy 45% Sr, 36% O and 18% Sn) and 2.95 from that at 258 cm⁻¹ (71% O and 29% Sn). The polar vibrations' mean frequency, weighted by what each adds and taken over inverse squares, is 118 cm⁻¹.", "The lowest optical vibration's kinetic energy is 96% Sr, and the highest one's 94% O.", "The structure's symmetry forbids piezoelectricity.", "The remaining notes are on the crystal's structure and ground state.", "The crystal lies 6 meV per atom above another structure of this formula, one from the Materials Project in space group P4_2/ncm."]}, "run_times": {"this_property": ["r²SCAN DFPT Γ-point phonons, permittivity and Born charges with their ground state (7 atoms, 100 k-points, 240-point k-mesh for the field's response in a reduced basis): 5.1 min on 4 vCPUs (AMD EPYC)."]}}